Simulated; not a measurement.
{"formula": "CaPtGa2", "space_group": "Cmcm", "property": "vacancy", "of": {"defect": "Ga vacancy", "charge": 0}, "method": {"name": "r²SCAN supercell, relaxed in a fixed cell", "program": "dft", "known_error": "In 25 pure metals the vacancy's energy was 0.3 eV from the measured one on average and up to 1.1 eV off; no alloy or metallic compound was checked, and of magnetic compounds only two oxides, whose O vacancies were 0.3 and 0.9 eV too high."}, "notes": ["It is in a supercell of 48 atoms that repeats every 10.3 Å.", "In the compound the chemical potential of Ga is at most its element's, and wherever it is lower, the vacancy costs less by as much.", "The values leave out spin–orbit coupling."], "structure": {"cell": {"a": 4.259, "b": 10.263, "c": 6.984}, "sites": [["Ca", "4c", 0, 0.0712, 0.25], ["Pt", "4c", 0, 0.7889, 0.25], ["Ga", "8f", 0, 0.3547, 0.0553]], "relaxed_in": "r²SCAN", "starting_structure": "a calculated one from the Materials Cloud three-dimensional crystals database, as copied in the data set Massive Atomic Diversity"}, "values": {"formation_energy_with_its_atom_put_in_its_element_eV": 1.59, "the_same_with_no_atom_moved_eV": 1.82, "element_as": "α-Ga (space group Cmce)", "change_of_net_moment_muB": 0.0}, "ground_state": {"method": "r²SCAN", "program": "dft", "energy_above_hull_meV_per_atom": 0, "magnetic_order": "none"}, "notes_on_the_results": {"notes": ["Relaxing moves the nearest atoms: 3 Pt by 0.08 Å outwards; 2 Ga by between 0.13 Å inwards and 0.16 Å outwards; 2 Ca by 0.16 Å inwards.", "A learned potential (PET-OMat) gave DFT its first guess, and found no other low minimum by pushing the atoms around this vacancy."]}, "run_times": {"this_property": ["The learned potential PET-OMat, relaxations of a supercell with a vacancy (47 atoms, 1 defect position): 29 s on 16 vCPUs (AMD EPYC).", "r²SCAN relaxation in a fixed cell, 2 runs (3×3×3 k-mesh): 91 s (48 atoms, 4 steps) and 2.2 min (47 atoms, 5 steps) on 16 vCPUs (Intel Xeon).", "r²SCAN single point, 5 runs: from 44 s (47 atoms, 3×3×3 k-mesh) to 4.0 min (47 atoms, 192 k-points) on 16 vCPUs (Intel Xeon), summing to 11 min.", "r²SCAN single point (8 atoms, 162 k-points): 25 s on 4 vCPUs (Intel Xeon).", "Together these used 4.1 vCPU-hours.", "Its runs, timed or not, include those on the perfect crystal, but not any shared ones behind its element's energy."]}}